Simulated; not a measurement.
{"material": "amorphous C₈₃N₉Si₈ at 2.609 g/cm³", "nominal_atomic_percent": {"C": 83.0, "N": 9.0, "Si": 8.0}, "how_its_cells_were_made": "Learned potentials (NEPs) cooled 6 melts of about 99 atoms (starting temperature 4600 to 5200 K) at 10 to 670 K/ps, at the stated density. Of several coolings of each, the amorphous one of lowest energy was annealed by the learned potential PET-MAD. The amorphous ones were 5 from NEP89. VASP, in r²SCAN+rVV10 without spin, then relaxed each glass's atoms at 0 K. Springs hindered gas molecules from forming while it was hot. The density is an input. So fast a quench leaves far more dangling bonds than a real film has, and the composition may really crystallise or unmix.", "remarks": ["Some of these results are doubtful; see the notes after them."], "cell": "Number 5 of 5. One cell's values scatter about the glass's.", "atoms_in_the_cell": {"C": 81, "N": 8, "Si": 8}, "structure": {"method": "A learned potential's quench, last relaxed in r²SCAN+rVV10 by our DFT code.", "cubic_cell_side_angstrom": 9.411, "positions_angstrom": {"C": [[7.77, 4.84, 7.25], [1.93, 3.91, 8.1], [9.01, 3.47, 9.03], [3.83, 8.26, 8.87], [7.6, 6.48, 3.11], [5.69, 5.04, 8.63], [6.69, 4.2, 2.18], [1.23, 8.12, 7.84], [4.12, 6.35, 2.16], [1.0, 4.49, 4.55], [0.2, 7.07, 7.64], [2.84, 2.23, 1.14], [8.75, 4.86, 8.43], [6.52, 2.94, 3.07], [3.59, 3.81, 0.74], [3.29, 5.31, 1.46], [1.52, 0.29, 5.85], [2.14, 4.79, 3.7], [6.78, 1.73, 5.16], [1.99, 8.9, 6.91], [3.52, 8.32, 4.45], [1.34, 8.66, 9.29], [5.38, 4.39, 6.39], [4.36, 8.38, 3.16], [3.46, 3.49, 5.2], [2.19, 7.97, 4.38], [0.7, 2.75, 3.05], [1.02, 5.21, 1.42], [1.03, 2.95, 8.79], [2.92, 4.42, 8.95], [7.34, 6.34, 6.75], [5.65, 8.78, 5.59], [6.65, 6.24, 5.35], [3.46, 1.26, 6.58], [8.6, 3.96, 6.17], [2.88, 5.87, 0.02], [8.05, 3.99, 4.66], [1.28, 6.13, 0.26], [3.36, 1.08, 0.28], [2.06, 5.11, 2.29], [2.82, 9.23, 0.03], [9.04, 5.19, 1.82], [2.52, 2.46, 4.84], [1.43, 2.46, 0.76], [5.56, 7.54, 3.49], [6.34, 4.48, 7.5], [3.43, 4.62, 4.36], [3.56, 9.23, 6.89], [2.05, 2.36, 3.45], [5.82, 0.77, 4.86], [7.01, 2.91, 4.33], [6.31, 7.67, 4.74], [4.56, 5.42, 4.36], [2.39, 1.4, 5.69], [4.38, 3.39, 6.28], [0.72, 4.42, 6.0], [0.22, 5.93, 8.56], [0.42, 2.57, 1.67], [7.02, 7.83, 3.36], [5.19, 6.35, 8.3], [0.9, 7.54, 0.79], [8.6, 7.19, 6.72], [0.01, 3.72, 3.92], [9.35, 7.61, 1.77], [5.44, 5.37, 5.43], [3.9, 6.89, 8.85], [5.96, 8.5, 7.2], [8.55, 3.02, 1.05], [4.34, 2.19, 7.02], [9.19, 2.26, 8.13], [4.72, 9.05, 7.95], [6.51, 5.43, 3.01], [6.14, 7.05, 7.54], [8.72, 6.45, 2.25], [4.16, 8.65, 5.62], [3.05, 1.89, 2.62], [8.1, 4.21, 1.73], [5.17, 6.13, 3.19], [7.38, 5.44, 4.26], [7.65, 1.59, 6.31], [8.55, 2.53, 6.77]], "N": [[8.48, 8.35, 5.99], [1.67, 4.48, 6.89], [3.67, 7.56, 2.15], [6.04, 1.79, 2.41], [6.12, 2.35, 9.25], [1.06, 7.59, 4.27], [8.98, 0.55, 3.6], [7.92, 0.28, 0.88]], "Si": [[9.07, 0.38, 8.93], [5.5, 3.86, 0.55], [8.29, 8.99, 2.45], [7.13, 1.75, 1.04], [4.84, 1.41, 8.58], [4.72, 0.94, 3.22], [0.13, 9.09, 4.86], [7.67, 9.36, 7.15]]}}, "density": {"method": "It's an input.", "g_per_cm3": 2.61}, "pressure": {"method": "The static pressure at that density, in r²SCAN+rVV10 by our DFT code.", "known_error": "It was within 1.5 GPa of VASP's in 19 films. It depends on the quench, and isn't a prediction of a deposited film's stress.", "gpa": -1.1}, "thermal_conductivity": {"method": "Calculated by the harmonic theory of Allen and Feldman, in r²SCAN+rVV10 without spin, by our plane-wave PAW DFT code. That relaxed the cell's atoms again at its volume, to 0.003 eV/Å, and found its force constants by perturbation theory, at 500 eV and the k-point (¼, ¼, ¼). They were interpolated to 4×4×4 wavevectors. The long-ranged forces of the Born charges are left out in this cell, where the filled and empty levels at that k-point, which may be a defect's, lie within 0.5 eV, and the levels there are smeared by 0.05 eV. A mode's diffusivity sums its couplings to the others by the heat flux, and we gave that sum's delta function a Gaussian's standard deviation of 2.6 meV, which is four spacings of the lower half of the modes. The modes have Bose–Einstein statistics, and the structure is frozen at every temperature. Anharmonicity, the long free paths of sound waves, any electrons' heat and a film's interfaces are left out.", "known_error": "It failed its check, and can read far too low. For 17 films of silicon nitride, silicon and carbon at room temperature, it gave a median 0.7 of the measured value, and 0.4 to 1.0 for eight in ten. It told them apart no better than one constant does. Hydrogenated silicon came out at a third of the measured value, and a bulk diamond-like carbon at under a tenth. Three carbon films read 0.8 to 1.5 at room temperature, and 0.4 to 0.9 at 100 K.", "cautions": ["Some of these results are doubtful; see the notes after them."], "at_300_k_w_per_m_k": 1.5, "along_x_y_and_z_at_300_k_w_per_m_k": [1.53, 1.42, 1.55], "by_temperature_w_per_m_k": {"100 K": 0.421, "150 K": 0.743, "200 K": 1.04, "250 K": 1.29, "300 K": 1.5, "400 K": 1.79, "500 K": 1.98, "600 K": 2.11}, "notes_on_the_results": {"cautions": ["In this cell, halving or doubling the Gaussian changes the value at 100 K by 27%."]}}, "notes_on_the_results": {"remarks": ["1 of the 6 melts ended with crystallites or stacked layers, and is left out."]}, "run_times": ["r²SCAN+rVV10 relaxation, perturbation theory and Allen–Feldman sums in our DFT code (97 atoms): 356 s on 16 vCPUs (AMD EPYC)."]}